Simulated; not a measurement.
{"material": "amorphous Si₅₁B₃₉P₁₀ oxide", "nominal_atomic_percent": {"B": 13.66, "O": 64.97, "P": 3.5, "Si": 17.86}, "how_its_cells_were_made": "The learned potential PET-MAD-S 1.6 cooled 6 melts of about 100 atoms (starting temperature 4000 to 4500 K) at 110 to 120 K/ps, with its pressure corrected to DFT's, to 45% of their starting temperature, and then to 300 K in a few ps. VASP, in r²SCAN+rVV10 without spin, then relaxed each glass's atoms and volume at 0 K. Springs kept the hot anions from pairing. So fast a quench leaves more disorder than a real glass has, and the composition may really crystallise or unmix.", "cell": "Number 3 of 6. One cell's values scatter about the glass's.", "atoms_in_the_cell": {"B": 14, "O": 67, "P": 4, "Si": 18}, "structure": {"method": "A learned potential's quench, last relaxed in r²SCAN+rVV10 by our DFT code.", "cubic_cell_side_angstrom": 11.281, "positions_angstrom": {"B": [[9.88, 5.25, 9.28], [9.03, 3.34, 6.25], [4.3, 2.08, 10.69], [6.82, 11.26, 0.79], [11.24, 1.07, 4.55], [6.38, 3.12, 3.4], [0.57, 5.47, 3.36], [9.8, 10.56, 8.97], [8.02, 3.48, 9.14], [11.04, 3.58, 4.71], [2.59, 6.06, 6.83], [7.46, 8.81, 7.64], [8.79, 8.86, 3.86], [3.36, 1.35, 8.44]], "O": [[10.14, 6.55, 8.82], [9.83, 9.48, 4.47], [3.15, 6.46, 8.01], [4.46, 1.62, 0.68], [0.28, 0.07, 3.67], [10.64, 6.05, 3.11], [2.88, 0.19, 7.85], [1.76, 6.39, 10.39], [5.98, 10.9, 4.89], [2.26, 4.33, 9.4], [8.57, 5.89, 1.45], [9.46, 10.82, 7.61], [2.53, 3.15, 2.67], [8.48, 2.47, 9.92], [8.67, 10.85, 9.85], [4.71, 3.34, 10.43], [7.5, 9.09, 4.24], [10.04, 9.0, 9.1], [1.78, 9.25, 7.75], [8.5, 7.89, 7.41], [4.32, 9.35, 7.69], [8.95, 8.04, 2.8], [1.88, 6.99, 6.12], [0.46, 8.93, 2.7], [8.67, 3.38, 1.0], [8.7, 4.69, 8.97], [1.29, 4.15, 0.6], [3.84, 0.91, 3.1], [5.13, 8.5, 4.87], [10.86, 4.65, 9.99], [6.62, 10.35, 11.04], [5.97, 11.17, 1.86], [5.13, 4.03, 6.54], [7.78, 3.88, 6.12], [10.61, 7.48, 0.86], [6.42, 4.81, 0.49], [10.57, 10.15, 0.66], [1.06, 9.31, 5.21], [3.57, 10.43, 1.06], [9.22, 2.25, 7.1], [1.44, 0.24, 0.02], [10.06, 3.91, 5.58], [8.4, 0.49, 5.4], [10.97, 0.72, 5.85], [7.18, 9.13, 8.94], [3.31, 2.56, 5.14], [3.38, 2.49, 7.72], [6.82, 9.35, 6.6], [5.04, 3.3, 3.33], [3.71, 1.27, 9.75], [6.42, 0.31, 8.83], [3.82, 4.87, 1.18], [11.19, 2.35, 4.12], [2.66, 4.77, 6.4], [1.69, 5.71, 2.6], [10.92, 7.96, 6.97], [6.93, 1.96, 3.87], [3.03, 9.88, 9.79], [6.27, 1.74, 6.4], [10.31, 1.46, 0.28], [6.83, 3.36, 8.49], [1.55, 8.9, 0.33], [7.18, 4.14, 2.95], [0.65, 4.54, 4.34], [10.95, 11.2, 9.47], [7.74, 0.97, 0.74], [4.47, 5.85, 10.17]], "P": [[3.12, 9.95, 8.24], [7.17, 10.59, 9.58], [9.9, 7.89, 8.11], [6.25, 9.37, 5.13]], "Si": [[2.41, 10.22, 11.25], [2.37, 4.48, 1.78], [1.18, 8.39, 6.51], [3.02, 5.82, 9.46], [4.43, 0.35, 1.7], [9.71, 6.84, 2.06], [0.15, 8.85, 1.11], [9.52, 0.73, 6.56], [3.61, 3.45, 6.45], [1.11, 4.86, 10.46], [3.67, 2.46, 3.57], [0.09, 9.77, 4.01], [6.88, 0.95, 5.14], [6.49, 3.26, 6.93], [7.68, 4.56, 1.48], [11.11, 0.15, 11.06], [8.81, 2.03, 0.15], [4.89, 4.71, 11.26]]}}, "density": {"method": "The volume that VASP's r²SCAN+rVV10 gave after the learned potential's quench.", "known_error": "It was 4% from the measured density (root mean square) in 45 oxide glasses and dense films.", "g_per_cm3": 2.14}, "thermal_conductivity": {"method": "Calculated by the harmonic theory of Allen and Feldman, in r²SCAN+rVV10 without spin, by our plane-wave PAW DFT code. That relaxed the cell's atoms again at its volume, to 0.003 eV/Å, and found its force constants by perturbation theory, at 500 eV and Γ. They were interpolated to 4×4×4 wavevectors, with the long-ranged forces of the Born charges. A mode's diffusivity sums its couplings to the others by the heat flux, and we gave that sum's delta function a Gaussian's standard deviation of 1.7 meV, which is four spacings of the lower half of the modes. The modes have Bose–Einstein statistics, and the structure is frozen at every temperature. Anharmonicity, the long free paths of sound waves, any electrons' heat and a film's interfaces are left out.", "known_error": "It usually reads low, and it failed its check on films. For about 55 bulk oxide glasses at room temperature, it gave a median 0.8 of the measured value, and 0.65 to 1.1 for eight in ten. About a quarter of those were measured as diffusivities, which we multiplied by our own heat capacities. For 19 oxide and nitride films the median was 0.8 too, but that range was 0.5 to 1.6, and it predicted the changes between one laboratory's films no better than assuming none. In–Zn and In–Ga–Zn oxides read 0.45 to 0.75, and no oxide of Hf or Zr could be checked. Other temperatures are nearly unchecked, and the cold values can be much lower still, as Si₃N₄'s was at 100 K.", "at_300_k_w_per_m_k": 0.702, "along_x_y_and_z_at_300_k_w_per_m_k": [0.671, 0.675, 0.759], "by_temperature_w_per_m_k": {"100 K": 0.351, "150 K": 0.483, "200 K": 0.578, "250 K": 0.648, "300 K": 0.702, "400 K": 0.779, "500 K": 0.83, "600 K": 0.866}}, "dielectric_response": {"method": "Perturbation theory in r²SCAN+rVV10 by our DFT code, on a shifted 2×2×2 mesh, with the ions' part from the harmonic modes at Γ. One soft mode can dominate that part in a cell.", "known_error": "These weren't themselves checked against measurements. In 356 oxide cells both constants were a median 2% above those of a method in VASP, whose static constant erred by about 25% against measured oxides. That one was 1.6 to 1.8 times too high for five of nine films with much La or Zr, and only 0.4 to 0.6 of the four highest measured constants, those of Nb₂O₅, SrTa₂O₆, LaLuO₃ and a bismuth borate.", "electronic_dielectric_constant": 2.16, "static_dielectric_constant": 3.69, "mean_born_charges_e": {"B": 2.28, "O": -1.54, "P": 3.49, "Si": 3.19}}, "run_times": ["r²SCAN+rVV10 relaxation, perturbation theory with a field and Allen–Feldman sums in our DFT code (103 atoms): 449 s on 16 vCPUs (AMD EPYC)."]}